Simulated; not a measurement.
{"formula": "MgMn3Se4", "space_group": "Pmn2_1", "property": "altermagnetism and spin splitting", "method": {"name": "r²SCAN+rVV10", "program": "dft", "known_error": "Its classing of a given order agreed with a second analysis for all 137 antiferromagnets in our tests, so it is as sure as the calculated order and structure."}, "notes": ["These values belong to the calculated collinear order, which may well not be the real one, and another order would have others.", "The remaining notes are on the crystal's structure and ground state.", "Without a U, the gap in r²SCAN+rVV10 of a compound with moments on an open d shell can be several times too narrow.", "r²SCAN+rVV10 can choose the wrong magnetic order, or give one to a crystal that really has none."], "caution": "The crystal's structure or ground state is in some doubt; see the notes after the results.", "values": {"is_altermagnet": false, "largest_spin_moment_within_a_sphere_μB": 4.26, "best_other_order_less_best_altermagnet_meV_per_magnetic_atom": -1.5}, "structure": {"cell": {"a": 8.296, "b": 7.153, "c": 6.76}, "sites": [["Mg", "2a", 0, 0.1656, 0], ["Mn", "2a", 0, 0.8319, 0.4991], ["Mn", "4b", 0.2499, 0.3341, 0.4991], ["Se", "2a", 0, 0.1649, 0.3803], ["Se", "2a", 0, 0.8279, 0.8741], ["Se", "4b", 0.2476, 0.6658, 0.374]], "relaxed_in": "r²SCAN+rVV10", "starting_structure": "a calculated one from the Alexandria database"}, "ground_state": {"method": "r²SCAN+rVV10", "program": "dft", "energy_above_hull_meV_per_atom": 32, "magnetic_order": "antiferromagnetic"}, "notes_on_the_results": {"notes": ["In the calculated order, spins are opposed in all of the Mn1–Mn2 pairs at 4.12 Å and in half of the Mn2–Mn2 pairs at 4.13 Å. An element's sites are numbered as they come in the structure. The real crystal's pattern can be another.", "It isn't an altermagnet, since a translation takes one spin's atoms to the other's, which makes the two spins' bands the same at every k-point. Of the orders that were searched, the best altermagnet lies 1.5 meV per Mn higher. That compares the best order of each sort on the structure and k-points of the search's rougher runs, and so leaves out what each gains by relaxing. The two oppose about the same shares of the near pairs of spins, so a list of orders by those shares may show them as one.", "The remaining notes are on the crystal's structure and ground state.", "A non-collinear magnetic order, of which none was calculated, is likely to be lower.", "In its magnetic order, a distortion strains the crystal by up to 0.4%, which is averaged out in the structure that is given."]}}